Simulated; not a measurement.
{"property": "adsorption energy", "adsorbate": "NH2", "adsorbate_name": "amino radical", "adsorbate_formula": "H2N", "surface": "bare amorphous Al₂O₃", "series": ["Adsorption of NHx on bare amorphous Al₂O₃, changing the number of H", "Adsorption of the radicals CH3, NH2, OH and F on bare amorphous Al₂O₃, changing the element", "Adsorption of NH2 on bare Al₂O₃, changing its form and face", "Adsorption of NH2 on amorphous Al₂O₃, changing how the surface is ended"], "definition": "The energy of the slab with one adsorbate, less those of the relaxed clean slab and the free adsorbate, so that a negative one means binding. It has no zero-point, thermal or spin–orbit term.", "method": "Plane-wave PAW DFT, with a dipole correction and Gaussian smearing of 0.01 eV, extrapolated to none. r²SCAN+rVV10 relaxed the slabs at a cutoff of 570 eV with the Γ point. rev-vdW-DF2, RPBE-D3, HSE06-D3 and ωB97M-V are self-consistent single points on those structures, at 510 eV (570 for ωB97M-V). D3 is the dftd3 library's, with zero damping for RPBE and Becke–Johnson damping for HSE06. The free adsorbate is in a box, at Γ. The DFT code's cutoffs are the middle of a smooth edge, and its single points have its search for lower electronic states. Its runs with the adsorbate are spin-polarised, with the total moment held.", "slab": "The slab was cut from a glass that the learned potential PET-MAD-S 1.6 quenched from the melt, and that r²SCAN+rVV10 relaxed to zero stress. Its lower part is held, and carries three split water molecules. That potential placed the water, and annealed the slab, and r²SCAN+rVV10 then chose among several forms. Its cell has 36 Al, 57 O and 6 H, and one adsorbate on one side, which is 0.90 per nm².", "search": "The learned potential PET-MAD with D3 proposed poses from 80 starts and 24 further moves. DFT took a few steps in 10 trials, and went on to relax 4. The search was for the whole molecule, and didn't look for its reactions, whose products may lie much lower. Starts were put in contact, so a barrier may lie between the gas and a structure here.", "known_errors": "Against 25 measured energies of small molecules on bare MgO, TiO₂ and ZnO, r²SCAN+rVV10 passed our check. It missed them by 0.12 eV on average (20% of their mean), always binding too strongly, and changes between like cases by 0.08 eV (23%). The other methods' errors in the energies were 9% in rev-vdW-DF2, 17% in RPBE-D3, 24% in HSE06-D3 and 19% in ωB97M-V. None of those adsorbates was a radical or a reactive fragment, so this case counts as unchecked. In 76 adsorptions of molecules on silicon and, less often, its oxide and nitride, mostly weak ones, the mean differences from our values corrected to CCSD(T) were 8% (0.05 eV) for r²SCAN+rVV10, 10% for rev-vdW-DF2, 12% for ωB97M-V, 15% for RPBE-D3 and 17% for HSE06-D3. In 70 random cases, two searches that were at least as thorough as this one differed by over 0.05 eV in five (by up to 1.2 eV, or about 50%), and in a sixth only one of them found a minimum with the molecule whole. So a lower structure is missed in a few per cent or more. In 25 cases, 1.3 to 2 times the area moved the energy by 0.02 eV on average (1%), and 0.19 at most. In 27 cases on nine crystalline faces, a slab half as thick again moved it by 0.01 eV on average (1%) and 0.08 at most, but on rutile TiO₂(110) the thickness moved it by up to 0.3 eV (12%). ", "notes": ["This is one patch of 1.1 nm² of one glass, whose sites differ from each other and from other patches'."], "adsorption_energy_eV": {"r²SCAN+rVV10": -1.72, "rev-vdW-DF2": -1.8, "RPBE-D3": -1.65, "HSE06-D3": -1.57, "ωB97M-V": -1.41}, "agreement": "The 5 functionals agree on the sign. They span 0.39 eV, or 23% of r²SCAN+rVV10's value.", "in_r²SCAN+rVV10": {"geometry": {"about": "A bond here is a distance within 0.4 Å of the sum of two covalent radii, or 0.3 Å with H.", "binding": "Its N is bonded to 1 Al of the surface.", "bonds_to_the_surface": {"adsorbate N (which had bonds to 2 H) to surface Al (which had bonds to 3 O)": {"ang": [1.89], "bond_index_ICOBI": [0.52]}}, "height_of_its_lowest_N_over_the_outermost_O_ang": 1.56, "its_most_changed_bonds_free_and_adsorbed_ang": {"N–H": [[1.026, 1.014], [1.026, 1.016]]}, "angles_free_and_adsorbed_deg": {"at its bonded N": [[102.8], [109.0]]}, "largest_move_in_the_slab_but_for_H_ang": {"Al": 0.37}, "shortest_distance_to_its_periodic_images_ang": 9.29}, "parts_of_the_energy_eV": {"straining_the_slab": 0.43, "straining_the_adsorbate": 0.03, "joining_the_two_in_those_shapes": -2.18}, "rVV10's_term_within_the_whole_eV": -0.08, "bader_charges_e": {"net_on_the_adsorbate's_atoms": -0.27, "at_its_closest_bonds_before_and_after": {"adsorbate N (which had bonds to 2 H)": [-0.67, -1.09], "surface Al (which had bonds to 3 O)": [2.54, 2.57]}}, "dipole_of_the_free_adsorbate_debye": 1.77, "shift_of_the_vacuum_level_on_adsorption_eV": -0.8, "moments_muB": {"free_adsorbate": 1.0, "clean_slab": 0.0, "slab_with_the_adsorbate": 1.0, "of_which_on_the_adsorbate_by_hirshfeld": 0.62, "largest_on_an_atom_of_the_slab": {"O": 0.33}}, "vibrations": {"about": "Harmonic and unscaled. The slab is fixed but for atoms bonded to the adsorbate (unless 6.5 or more times as heavy as their partner), so some modes are partly the slab's. The zero-point change is with all of it fixed. The adsorbed list has only modes with over 12% of their kinetic energy on the adsorbate. Modes against the surface are rough, and those under 100 cm⁻¹ aren't listed.", "free_per_cm": [3455, 3361, 1531], "adsorbed_per_cm": [3595, 3492, 1550, 713, 642, 608, 517, 449, 305, 258, 139, 109], "change_of_zero_point_energy_on_adsorption_eV": 0.16}, "other_relaxed_structures": [{"binding": "Its N is bonded to 2 Al of the surface. Within the slab 1 Al–O bond opened and 1 Al–O bond formed.", "closest_bonds": ["adsorbate N (which had bonds to 2 H) to surface Al (which had bonds to 4 O), 1.93 Å", "adsorbate N (which had bonds to 2 H) to surface Al (which had bonds to 4 O), 1.95 Å"], "energy_from_the_same_zero_eV": -1.4}], "structure": {"about": "In Å, from the slab's nearest atom, with z along the outward normal.", "cell_ang": [[10.363, 0.0, 0.0], [-0.074, 10.699, 0.0], [0.0, 0.0, 27.0]], "adsorbate": ["N 0.00 -0.81 1.70", "H -0.34 -0.35 2.54", "H -0.24 -1.80 1.74"], "nearest_atoms_of_the_slab": ["Al 0.00 0.00 0.00", "O -1.73 -0.02 0.14", "O -1.78 -2.62 -0.46", "O 0.59 -1.28 -1.10", "O 1.06 1.27 -0.37", "Al -2.77 -1.16 -0.79", "Al -0.58 -2.22 -2.03", "Al -1.76 -4.22 -1.04", "Al 2.27 -1.48 -1.52", "O -0.12 -3.98 -1.72"]}}, "orbital_levels_from_the_vacuum_eV": {"about": "A thin slab's edges differ from a thick crystal's, and may be those of either face. An empty level within 1.2 eV of the vacuum is left out.", "r²SCAN+rVV10": {"clean_slab_over_the_whole_zone": {"highest_filled": -7.2, "lowest_empty": -2.87}, "free_adsorbate": {"highest_filled": -7.51, "lowest_empty": -3.56}, "with_the_adsorbate_on_the_mesh": {"highest_filled": -6.49, "lowest_empty": -4.62, "shares_of_those_on_the_adsorbate": [0.0, 0.63]}}, "HSE06": {"clean_slab_over_the_whole_zone": {"highest_filled": -8.03, "lowest_empty": -2.64}, "free_adsorbate": {"highest_filled": -8.4, "lowest_empty": -3.23}, "with_the_adsorbate_on_the_mesh": {"highest_filled": -7.24, "lowest_empty": -4.25, "shares_of_those_on_the_adsorbate": [0.23, 0.64]}}}, "runs_below": "They are those on the slab with its adsorbate, and any that ran out of memory. The references' had like inputs, and are left out with their warnings. The first steps were stopped after six on purpose, which the DFT code can call a failure.", "run_times": ["search for poses with the learned potential PET-MAD-S 1.6.0 and D3 (102 atoms): 946 s on 16 vCPUs (AMD EPYC).", "r²SCAN+rVV10 first steps from several poses in the DFT code, 3 runs (102 atoms): 349 to 1,395 s each on 8 vCPUs (Intel Xeon).", "r²SCAN+rVV10 relaxation, 4 runs (102 atoms): 159 to 328 s each on 8 vCPUs (AMD EPYC, Intel Xeon).", "r²SCAN+rVV10 forces at displaced structures, for vibrations, in the DFT code (102 atoms): 578 s on 8 vCPUs (AMD EPYC).", "r²SCAN+rVV10 single point, 2 runs (102 atoms): 225 to 280 s each on 8 vCPUs (Intel Xeon).", "rev-vdW-DF2 and RPBE single points (102 atoms): 152 s on 8 vCPUs (AMD EPYC).", "HSE06 single point (102 atoms): 504 s on 8 vCPUs (AMD EPYC).", "run in the DFT code that needed more memory: 1,143 s on 8 vCPUs (Intel Xeon).", "ωB97M-V single point (102 atoms): 2,052 s on 16 vCPUs (Intel Xeon)."]}